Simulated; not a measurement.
{"formula": "Sr3Rh4Ge4", "space_group": "Immm", "property": "optical response and colour of a metal", "method": {"name": "r²SCAN", "program": "dft", "known_error": "In our tests on 21 metals, its reflectance near 633 nm missed the measured one by 4 percentage points in the median, but by 19 to 28 in copper, TiN and AuAl₂, and in an earlier test by 38 in VN."}, "notes": ["The spectrum is that of independent particles, without local fields or spin–orbit coupling. The free electrons' damping isn't calculated, but taken as 0.1 eV. The transitions between bands are smeared by 0.1 eV, and their lifetimes, which would smooth peaks and dips, are left out.", "A reflectance is a flat surface's at normal incidence, and the colour is that of its mirror reflection in daylight. They and ε are means over polarisations. The film is free-standing and has that mean ε, and the sunlight is AM1.5G. The sphere is far smaller than the wavelength, and a value for a range is a mean over photon energy.", "The lowest plasmon is taken as the first energy at which ε₁ rises through zero with an ε₂ under 2, or under 5 if that zero is sharp. The strongest peak of energy loss can lie far higher. Over 8 eV ε₁ often grazes zero, so the plasmon can be many eV wide, and another zero could have counted. Its energy hasn't been tested against measurement."], "caution": "The crystal's structure or ground state is in some doubt; see the notes after the results.", "values": {"unscreened_plasma_energy_of_free_electrons_eV": 3.12, "least_unscreened_plasma_energy_over_polarisations_eV": 1.94, "polarisation_of_plasmon_and_onset": "along a", "lowest_plasmon_eV": 13.86, "interband_onset_eV": null, "reflectance_percent": {"450 nm": 49, "550 nm": 56, "633 nm": 56, "650 nm": 56}, "permittivity_at_633_nm": {"ε1": -2.5, "ε2": 15}, "interband_ε2": {"0.5 eV": 60, "0.75 eV": 42, "1 eV": 30, "1.25 eV": 22, "1.5 eV": 21, "2 eV": 15, "3 eV": 8.7, "5 eV": 3.9}, "plasmonic_quality_−ε1/ε2_at_633_nm": 0.17, "colour_CIELAB": {"L*": 79, "a*": -2, "b*": 6, "C*": 6}, "sunlight_absorbed_by_an_opaque_piece_percent": 44, "daylight_through_a_10_nm_film_percent": 31, "width_of_hyperbolic_range_eV": 0.0, "absorption_of_a_small_sphere_in_water_um2_per_um3": {"400 to 700 nm": 22, "700 to 1350 nm": 5.2}, "mean_interband_ε2_from_800_to_2500_nm": 33}, "structure": {"cell": {"a": 4.142, "b": 4.425, "c": 25.166}, "sites": [["Sr", "2a", 0, 0, 0], ["Sr", "4j", 0.5, 0, 0.1453], ["Rh", "4i", 0, 0, 0.2486], ["Rh", "4j", 0.5, 0, 0.399], ["Ge", "4i", 0, 0, 0.4499], ["Ge", "4j", 0.5, 0, 0.2998]], "relaxed_in": "r²SCAN", "starting_structure": "a calculated one from the Alexandria database"}, "ground_state": {"method": "r²SCAN", "program": "dft", "energy_above_hull_meV_per_atom": 50, "magnetic_order": "none"}, "notes_on_the_results": {"notes": ["The free electrons' plasma energy is 3.12 eV (4.1 along a, 1.9 along b and 2.9 along c). The plasmon is given for light polarised along a, where the crystal conducts best. That polarisation's ε₁ first rises through zero at 5.77 eV, but with an ε₂ of 3.6 that is too damped to count as a plasmon. With such a loss a zero counts only if its width is under a fifth of its energy, and this one's width is more than that energy. The lowest zero that is sharp, or has little loss, is the plasmon at 13.86 eV.", "For light polarised along a, the ε₂ of the transitions between bands is already over 1 at 0.3 eV, the lowest energy that is looked at, so no onset is given. A clear window, in which it stays under 1 just above the plasmon, is looked for only where the plasmon lies under 5 eV.", "At 633 nm, by axis, ε is −5.0 + 19i along a, 9.2 + 12i along b and −12 + 14i along c. Depending on the polarisation, it reflects 59% along a, 40% along b and 69% along c, a contrast of 29 points.", "Between 0.5 and 5 eV, a small sphere of it in water absorbs with its most prominent peak at 4.84 eV, where its cross-section for each volume is 76 μm² per μm³ and ε is −1.5 + 4.1i for the polarisation that absorbs most. The sphere's plasmon needs ε₁ near −3.5 and a small ε₂.", "From 0.3 eV, the lowest energy that is looked at, to 3.09 eV, ε₁ is negative for one polarisation and positive for another, and that is the widest of several such stretches. But to count as hyperbolic it has to be larger in size than ε₂ in both, and no such range is 0.05 eV wide. Within that stretch it comes nearest at 1.96 eV, where ε is −5.0 + 19i along a, 9.2 + 12i along b and −12 + 14i along c.", "The remaining notes are on the crystal's structure and ground state.", "Another structure of this formula, one from Alexandria in space group I-43m, lies 38 meV per atom below the crystal."]}, "run_times": {"this_property": ["r²SCAN single point with independent-particle optics (11 atoms, 288 k-points, 181 bands, k·p interpolation between the k-points): 5.4 min on 4 vCPUs (Intel Xeon)."]}}